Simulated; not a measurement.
{"formula": "YPO4", "space_group": "I4_1/amd", "property": "relaxed structure and ground state", "method": {"name": "LDA", "program": "dft", "in_general": "The crystal is relaxed with density functional theory in a plane-wave PAW code, using LDA, the local density approximation, with spin. DFT starts from a learned potential's guess (PET-MAD or PET-OMat) where that lies near the starting structure, and from the starting structure too where the guess goes far. A few collinear magnetic orders are tried wherever a moment survives, and the relaxation keeps the starting symmetry unless such an order lowers it. All this is at 0 K, for perfectly ordered crystals, without zero-point energy, spin–orbit coupling, a Hubbard U or long-range dispersion forces.", "caveats": ["Its PAW files were made for PBE, and in tests two programs' LDA formation energies typically differed by 0.01 eV per atom, and by 0.02 in oxides."]}, "values": {"volume_Å3_per_atom": 11.53, "density_g_per_cm3": 4.42, "formation_energy_eV_per_atom": -3.413, "band_gap_eV": 6.01, "least_direct_gap_eV": 6.26, "magnetic_order": "none"}, "structure": {"origin_choice": 2, "cell": {"a": 6.812, "c": 5.961}, "sites": [["Y", "4a", 0, 0.75, 0.125], ["P", "4b", 0, 0.25, 0.375], ["O", "16h", 0, 0.0738, 0.2139]], "relaxed_in": "LDA", "starting_structure": "a measured one from the Crystallography Open Database", "before_relaxation": {"space_group": "I4_1/amd", "origin_choice": 2, "cell": {"a": 6.882, "c": 6.018}, "sites": [["Y", "4a", 0, 0.75, 0.125], ["P", "4b", 0, 0.25, 0.375], ["O", "16h", 0, 0.0749, 0.2147]]}}, "measured": ["Measured at an unlisted temperature: a = 6.882 Å and c = 6.018 Å (Milligan et al., Inorganica Chimica Acta 60, 39, 1982; COD 1530427). The relaxed volume is 3.0% smaller. In the measured cell, the relaxed fractional coordinates put every atom within 0.01 Å of its measured place."], "notes_on_the_results": {"notes": ["Relaxed YPO₄: space group I4_1/amd, 12 atoms in the primitive cell, 11.53 Å³ per atom, 4.42 g/cm³", "Neighbours: Y has 8 O (4 at 2.27 and 4 at 2.35 Å) [distorted YO₈ triangular dodecahedron]. P has 4 O at 1.54 Å. O has 1 P at 1.54 Å and 2 Y at 2.27 and 2.35 Å. The shortest Y–Y distance is 3.72 Å.", "Formation energy: −3.413 eV per atom, from hcp Y (space group P6_3/mmc), black P (space group Cmce; measured enthalpies usually start from red P or else from white P, which lies higher) and O₂ molecules.", "Magnetism: no moments survive from a start with parallel spins.", "Band gap (LDA): 6.01 eV, indirect, from Γ to a point near k = (0.35, 0.35, 0). The least direct gap is 6.26 eV, at Γ. Here k is in the reciprocal axes of the conventional cell."]}, "run_times": {"this_calculation": ["LDA single point, 2 runs (12 atoms): 4 s (4×4×4 k-mesh, spin-polarised) and 6 s (256 k-points) on 4 vCPUs (AMD EPYC).", "LDA relaxation (12 atoms, 4×4×4 k-mesh, 7 steps): 8 s on 4 vCPUs (AMD EPYC).", "LDA single point with band energies, 2 runs (12 atoms, 4×4×4 k-mesh): 4 s (bands at 10 k-points) and 5 s (bands at 51 k-points) on 4 vCPUs (AMD EPYC).", "Together these used 1.8 vCPU-minutes."]}}